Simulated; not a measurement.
{"formula": "BiI3", "space_group": "R-3", "property": "point defect", "of": {"defect": "Ni on Bi's site"}, "method": {"name": "r²SCAN+rVV10 supercell at one k-point, searched from several starting structures in PBEsol, corrected for its size, and set against HSE06's band edges", "program": "VASP 6.6.1, with our DFT code for the band edges and the permittivity, and pydefect 0.10.1 for the correction", "known_error": "Twenty-nine levels of Ti to Cu, nearly all in tetrahedral semiconductors, were 0.2 eV from measured ones on average, but both in gaps of over 3.5 eV were 0.8 too high; formation energies were 0.5 eV off for Schottky and Frenkel pairs, nearly all in halides, and a like calculation of neutral oxygen vacancies was 0.8 eV off."}, "notes": ["Charges from +1 to −3 were calculated, in a supercell of 48 atoms whose images lie 13.5 Å apart. There, at one mean-value k-point, away from Γ, VASP relaxed 29 defect structures with PBEsol, and then, with r²SCAN+rVV10, the best at each charge that the defect held. A relaxation stops, often at its first step in the second functional, once it is predicted to gain under 4 meV more in the first or 8 meV in the second, and that gain is counted. One that runs out of steps may have up to 50 meV left. The size correction (after Kumagai and Oba) uses a static permittivity of 6.1 to 16.1 by axis.", "The remaining notes are on the crystal's structure and ground state.", "Without spin–orbit coupling, the gap in r²SCAN+rVV10 of a compound of Pb, Bi or Po can be far wider than the real one, as it is in PbTe and Bi₂Te₃.", "With spin–orbit coupling a gap in r²SCAN+rVV10 is usually too narrow, so it needn't be nearer the real one than the gap without."], "caution": "Some of these results are doubtful; see the notes after them.", "structure": {"cell": {"a": 7.55, "c": 20.871}, "sites": [["Bi", "6c", 0, 0, 0.1666], ["I", "18f", 0.0033, 0.3353, 0.9198]], "relaxed_in": "r²SCAN+rVV10", "starting_structure": "a measured one from the Crystallography Open Database"}, "values": {"host_band_gap_eV": 3.08, "stable_charges": [1, 0, -1, -2, -3], "transition_levels": [{"charges": "+1/0", "above_valence_band_eV": 0.38, "below_conduction_band_eV": 2.7}, {"charges": "0/-1", "above_valence_band_eV": 0.65, "below_conduction_band_eV": 2.43}, {"charges": "-1/-2", "above_valence_band_eV": 2.6, "below_conduction_band_eV": 0.48}, {"charges": "-2/-3", "above_valence_band_eV": 2.85, "below_conduction_band_eV": 0.23}], "formation_energy_with_fermi_level_at_valence_band_top_eV": {"+1": 1.63, "0": 2.01, "-1": 2.66, "-2": 5.27, "-3": 8.12}, "formation_energy_with_fermi_level_in_mid_gap_eV": 1.12, "growth_for_these_energies": {"chemical_potentials_from_elements_at_0_K_eV": {"Ni": -0.04, "Bi": 0.0}, "in_equilibrium_with": ["elemental Bi", "solid Ni₄Bi₁₂I₃ from the Materials Project"]}, "unpaired_electrons": {"+1": 0, "0": 1, "-1": 2, "-2": 1, "-3": 0}, "capture_of_a_carrier": {"charge_before": 0, "captures": "electron", "zero_phonon_line_eV": 2.43, "relaxation_energy_eV": 0.53, "mean_phonon_energy_meV": 14, "huang_rhys_factor": 38.3, "classical_barrier_to_nonradiative_capture_eV": 1.72, "emission_peak_if_radiative_eV": 1.9, "emission_width_at_300_K_eV": 0.39}}, "ground_state": {"method": "r²SCAN+rVV10", "program": "our DFT code", "energy_above_hull_meV_per_atom": 0, "magnetic_order": "none"}, "notes_on_the_results": {"notes": ["Aligned by the mean electrostatic potential, HSE06's valence-band top lies 0.26 eV below r²SCAN+rVV10's, and its conduction-band bottom 0.11 eV above r²SCAN+rVV10's, whose gap is 2.71 eV with the supercell's settings. These values leave out spin–orbit coupling, which narrows the ground state's gap by 1.22 eV. Unless it is said below, a deep level stays put while those edges move, so its depth changes by that edge's shift.", "At a charge of −1, with two unpaired electrons and 78% of the atoms' spin on one Ni, it has 6 I at 2.78 Å, where Bi had 6 I at 3.09 Å. At a charge of −2, with one unpaired electron and 87% of the atoms' spin on one Ni, it has 4 I at 2.58 to 2.68 Å and 1 Bi at 2.80 Å, where Bi had 6 I at 3.09 Å (of which 2 I are now 4.08 to 4.12 Å away), and lies 1.1 Å off the site. At a charge of 0, with one unpaired electron and 73% of the atoms' spin on one Ni, it has 6 I at 2.61 to 2.92 Å, where Bi had 6 I at 3.09 Å. At a charge of +1, it has 6 I at 2.63 Å, where Bi had 6 I at 3.09 Å. At a charge of −3, it has 1 Bi at 2.52 Å and 4 I at 2.53 to 2.66 Å, where Bi had 6 I at 3.09 Å (of which 2 I are now 4.36 to 4.42 Å away), and lies 1.4 Å off the site, and 2 I atoms have moved 0.8 Å towards the defect's site.", "By these energies the crystal can't form from I₂ at 1000 K and 1 bar (−1.06 eV for I), so the growth that needs the least of that gas is taken, whether or not it is the best.", "At a charge of 0 the defect can capture an electron from the conduction-band bottom, which frees 2.43 eV. The atoms then move, by 5.1 amu^½ Å in mass-weighted distance, and give 0.53 eV to phonons, so the emission peaks at 1.90 eV. Of that relaxation, 0.14 eV is the correction for the cell's size, mostly for the ions' polarisation beyond it. The motion and its forces are only those within the cell. By the forces that set off that motion, the phonons' mean energy is 14 meV, and so the Huang–Rhys factor is 38. That makes the band 0.20 eV wide at half its height in the cold, and 0.39 eV at 300 K. The two states' parabolas cross 1.7 eV up, which is the classical barrier to capture without light. Any error in HSE06's gap passes into these energies. Stiff modes rule the phonons' mean energy, so the Huang–Rhys factor is a lower bound. This isn't the light of a transition within Ni's own d or f shells, which wasn't calculated. The electron is taken from its band's edge, though by this method it first traps itself in this crystal, by 0.33 eV, which would lower the zero-phonon line by as much. In our tests in GaN, this method's emission peaks were 0.15 to 0.9 eV too low.", "Where Ni has a partly filled d or f shell, its levels are less sure, since r²SCAN misplaces such a shell. That near the conduction-band bottom, and at so high a charge, (−2/−3) may not lie in the gap at all, given the error of the correction for the cell's size.", "With the Fermi level less than 0.45 eV below the conduction-band bottom its energy is below zero, so it would form until it had pushed the Fermi level back.", "By this method, the last hole at a charge of +1 is bound hardly more deeply, if at all, than one that traps itself in the perfect crystal, which gains 0.25 eV with its self-interaction avoided. So it may belong or pass to the host, and that charge may not be stable. By this method, the last electron at a charge of −3 is bound hardly more deeply, if at all, than one that traps itself in the perfect crystal, which gains 0.33 eV with its self-interaction avoided. So it may belong or pass to the host, and that charge may not be stable. Only the nearest neighbours are listed, so longer bonds may be left out. In such a compound of Bi, HSE06's gap may be too wide as well as too narrow, and the levels' depths err with it. The edges' error also passes into the formation energies of charged states, and of those with a shallow or localised carrier."]}, "run_times": {"this_property": ["Our DFT code, r²SCAN single point, 2 runs (8 atoms): 5 s (3×3×3 k-mesh) and 10 s (5×5×5 k-mesh) on 4 vCPUs (AMD EPYC).", "Our DFT code, r²SCAN single point with band energies, 3 runs (8 atoms, 3×3×3 k-mesh): from 9 s (bands at 25 k-points) to 12 s (bands at 52 k-points) on 4 vCPUs (AMD EPYC), summing to 32 s.", "Our DFT code, HSE06 single point with band energies (8 atoms, 3×3×3 k-mesh, bands at 4 k-points): 55 s on 16 vCPUs (AMD EPYC).", "Our DFT code, r²SCAN single point with band energies (8 atoms, 4×4×4 k-mesh, bands at 4 k-points): 13 s on 4 vCPUs (AMD EPYC).", "Our DFT code, r²SCAN DFPT Γ-point phonons, permittivity and Born charges with their ground state (8 atoms, 4×4×4 k-mesh, further k-points of its own for the field's response): 80 s on 4 vCPUs (AMD EPYC 9R45).", "pydefect, finite-size charge corrections, 35 runs: 2 to 4 s each on 4 vCPUs, summing to 86 s.", "Its runs, timed or not, include those on the perfect crystal, and any on an element, but not those behind its hull of competing phases."]}}